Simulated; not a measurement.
{"material": "BaGe on β-Ga₂O₃(001)", "family": "contacts to zinc oxide and gallium oxide", "design": {"semiconductor": "beta-Ga2O3", "face": "(001)", "contact": "BaGe"}, "name": "BaGe on β-Ga₂O₃(001)", "semiconductor": "beta-Ga2O3", "semiconductor_face": "(001)", "contact": "BaGe", "contact_structure": "relaxed from COD 2311050", "contact_space_group": "Cmcm", "spin": "none, so any magnetic order is left out", "terminating_element": null, "segregated_element": null, "method": "Periodic cells of alternating semiconductor and contact, each with two interfaces and its own orientation of the contact, which takes the strain. The learned potential PET-MAD chose each cell's endings and arrangement. The DFT code then relaxed all but the semiconductor's middle in r²SCAN (PAW, 480 eV). A barrier joins r²SCAN's Fermi level to the bulk's HSE06 band edges through the electrostatic potential in that middle. It and the interface energy are means of the cell's two interfaces. The interface energy is against the bulk semiconductor and the strained contact, whose strain energy is the learned potential's, at the chemical potentials given, which are in the middle of any range that is left free, and against the pure element for any added atoms. That with no reservoir has each cell at the potentials that favour it least, of those that the two crystals allow. A relaxation has settled once its forces are under 0.12 eV/Å and the next step promises under 0.03 eV, or once they are under 0.35 eV/Å and two steps have gained under 0.03 eV.", "check_against_measurements": {"summary": "This method failed its comparison with measurements on such contacts. Against published electron barriers of 28 contacts on ZnO and β-Ga₂O₃, it was 0.57 eV off (root mean square), and 0.28 eV too low on average. The difference between two contacts was 0.75 eV off, which is worse than the 0.25 eV of predicting none, as it makes barriers vary with the metal far more than measured ones do. Compounds and interface energies are unchecked. That comparison came before the search was made to favour stoichiometric faces, and a rerun of most of its cases was still worse than predicting none. The calculated gaps of ZnO and β-Ga₂O₃ are only 2.50 and 4.19 eV, against a measured 3.35 (as quoted in Allen's thesis, University of Canterbury, 2008) and 4.88 (as quoted by Mock et al., Physical Review B 96, 245205, 2017), so hole barriers are probably too low. So these values are this method's, and aren't known to be a real contact's.", "properties": {}}, "notes": ["every interface is clean and at 0 K; the search lets the outer 3 to 4 Å of each crystal mix, which for a reactive metal can take up most or all of the contact, as that may be only 11 Å thick", "the search is short and can miss the lowest arrangement, and the barriers have no image lowering or band bending", "the k-mesh is shifted to leave out the zone's centre, so states at a band's very edge aren't sampled; a negative barrier means that the Fermi level lies in the band, and its size is rough", "in choosing the cells, any more or less O than a stoichiometric face has was priced at whichever end of the semiconductor's range of chemical potentials favours it least"], "caution": "Some of these results are doubtful; see the notes after them.", "electron_barrier_eV": 0.9, "hole_barrier_eV": 3.29, "hse06_band_gap_eV": 4.19, "interface_energy_J_per_m2": -1.97, "interface_energy_with_no_reservoir_J_per_m2": -0.06, "values_are": "means over the cells", "cells_without_a_result": 0, "barrier_standard_error_eV": 0.68, "barrier_standard_error_is": "from the difference between a cell's two interfaces", "chemical_potentials_against_the_elements_eV": {"Ga": -2.61, "O": -1.74, "Ba": -0.72, "Ge": -0.72}, "cells": [{"contact_face": "(110)", "contact_strains_percent": [5.4, -6.3], "area_angstrom2": 55.9, "formula": "Ba16Ga48Ge12O78", "electron_barrier_eV": 0.47, "hole_barrier_eV": 3.72, "interface_energy_J_per_m2": -1.99, "rough_electron_barriers_at_the_semiconductors_upper_and_lower_faces_from_the_field_in_its_middle_eV": [1.82, -0.89], "k_mesh": [4, 4, 1], "largest_force_eV_per_angstrom": 0.035, "relaxation_settled": true, "thickest_mixed_layer_angstrom": 0.9, "contact_atoms": 28, "contact_atoms_over_3.6_angstrom_from_the_semiconductors": 19, "structure_from_the_learned_potential": {"lattice_angstrom": [[4.557, 6.128, 0.0], [-4.557, 6.128, 0.0], [-2.265, -1.612, 40.583]], "species": ["Ge", "Ge", "Ge", "Ge", "Ba", "O", "Ba", "Ba", "Ba", "O", "O", "O", "O", "O", "Ga", "Ga", "O", "O", "O", "Ga", "Ga", "Ga", "Ga", "O", "O", "O", "O", "O", "O", "Ga", "Ga", "Ga", "O", "O", "O", "Ga", "Ga", "Ga", "O", "O", "O", "O", "O", "O", "Ga", "Ga", "Ga", "O", "O", "O", "Ga", "Ga", "Ga", "O", "O", "O", "O", "O", "O", "Ga", "Ga", "Ga", "O", "O", "O", "Ga", "Ga", "Ga", "O", "O", "O", "O", "O", "O", "Ga", "Ga", "Ga", "O", "O", "O", "Ga", "Ga", "Ga", "O", "O", "O", "O", "O", "O", "Ga", "Ga", "Ga", "O", "O", "O", "Ga", "Ga", "Ga", "O", "O", "O", "O", "O", "O", "Ga", "Ga", "Ga", "O", "O", "O", "Ga", "Ga", "Ga", "O", "O", "O", "O", "O", "O", "Ga", "Ga", "Ga", "O", "O", "O", "Ga", "Ga", "Ga", "O", "O", "O", "O", "O", "O", "Ba", "Ba", "Ba", "Ba", "Ge", "Ge", "Ge", "Ge", "Ba", "Ba", "Ba", "Ba", "Ge", "Ge", "Ge", "Ge", "Ba", "Ba", "Ba", "Ba"], "cartesian_positions_angstrom": [[-0.859, 5.78, -15.854], [3.859, 5.775, -15.845], [-3.054, 7.246, -15.39], [1.507, 7.157, -15.349], [-3.051, 4.104, -13.526], [1.504, 7.388, -13.498], [-0.535, 1.281, -12.664], [-1.013, 7.414, -12.667], [1.506, 4.794, -12.418], [-1.026, 3.761, -12.065], [-0.521, 9.89, -12.064], [-3.053, 6.151, -10.845], [2.956, 6.201, -10.727], [0.054, 6.205, -10.727], [-1.447, 3.434, -10.31], [-0.1, 9.559, -10.308], [1.507, 8.604, -10.16], [0.018, 2.26, -10.025], [-1.568, 8.393, -10.018], [-0.027, 0.304, -9.66], [-1.521, 6.436, -9.661], [1.506, 6.7, -9.584], [1.499, 2.849, -9.12], [-0.028, 10.766, -8.872], [-1.507, 4.641, -8.874], [1.512, 4.64, -8.778], [-3.042, 6.8, -8.202], [3.018, 6.757, -8.163], [0.014, 6.76, -8.161], [-3.041, 4.796, -7.486], [3.013, 4.912, -7.418], [0.021, 4.918, -7.418], [0.095, 2.889, -7.253], [-1.611, 9.019, -7.24], [1.52, 9.037, -7.216], [3.057, 8.084, -6.852], [-0.018, 8.087, -6.848], [-3.036, 7.922, -6.69], [-1.53, 5.172, -6.308], [0.008, 11.301, -6.308], [1.518, 5.241, -6.25], [3.059, 7.648, -5.081], [-0.02, 7.646, -5.078], [-3.039, 7.517, -4.979], [-1.519, 4.751, -4.484], [0.0, 10.878, -4.484], [1.519, 4.751, -4.484], [-1.519, 9.885, -4.196], [0.0, 3.757, -4.196], [1.519, 9.885, -4.196], [-1.519, 7.976, -3.866], [0.0, 1.848, -3.866], [1.519, 7.976, -3.866], [-1.519, 6.085, -3.178], [0.0, 12.213, -3.178], [1.519, 6.085, -3.178], [3.038, 8.141, -2.462], [0.0, 8.141, -2.462], [-3.038, 8.141, -2.462], [3.038, 6.251, -1.775], [0.0, 6.251, -1.775], [-3.038, 6.251, -1.775], [3.038, 4.341, -1.445], [0.0, 4.341, -1.445], [-3.038, 4.341, -1.445], [-1.519, 3.348, -1.156], [0.0, 9.476, -1.156], [1.519, 3.348, -1.156], [-1.519, 6.604, -0.616], [0.0, 0.476, -0.616], [1.519, 6.604, -0.616], [-1.519, 2.88, 0.616], [0.0, 9.008, 0.616], [1.519, 2.88, 0.616], [-1.519, 6.136, 1.156], [0.0, 0.008, 1.156], [1.519, 6.136, 1.156], [3.038, 5.143, 1.445], [0.0, 5.143, 1.445], [-3.038, 5.143, 1.445], [-1.519, 9.361, 1.775], [0.0, 3.233, 1.775], [1.519, 9.361, 1.775], [-1.519, 7.471, 2.462], [0.0, 1.343, 2.462], [1.519, 7.471, 2.462], [-1.519, 3.399, 3.178], [0.0, 9.527, 3.178], [1.519, 3.399, 3.178], [3.038, 7.636, 3.866], [0.0, 7.636, 3.866], [-3.038, 7.636, 3.866], [3.038, 5.727, 4.196], [0.0, 5.727, 4.196], [-3.038, 5.727, 4.196], [-1.519, 4.734, 4.484], [0.0, 10.861, 4.484], [1.519, 4.734, 4.484], [-1.52, 7.999, 5.03], [0.002, 1.871, 5.03], [1.52, 8.009, 5.025], [-1.513, 4.26, 6.257], [-0.006, 10.388, 6.257], [1.519, 4.271, 6.256], [1.521, 7.541, 6.794], [-1.52, 7.535, 6.805], [0.005, 1.408, 6.805], [3.039, 6.538, 7.097], [0.002, 6.538, 7.097], [-3.037, 6.53, 7.122], [-3.038, 4.608, 7.387], [3.026, 4.622, 7.408], [0.012, 4.622, 7.408], [0.03, 2.752, 8.097], [-1.549, 8.879, 8.097], [1.52, 8.865, 8.113], [-1.523, 4.77, 8.815], [0.004, 10.897, 8.815], [1.52, 4.834, 8.85], [1.518, 2.86, 9.527], [-1.513, 2.958, 9.554], [-0.007, 9.085, 9.554], [3.114, 7.165, 9.794], [-0.075, 7.165, 9.795], [-3.039, 7.068, 9.93], [1.519, 6.279, 10.016], [-1.525, 6.051, 10.131], [0.005, 12.178, 10.131], [-1.557, 9.312, 10.737], [0.038, 3.186, 10.737], [1.519, 9.263, 10.808], [1.522, 6.326, 11.873], [-1.33, 5.65, 11.9], [-0.187, 11.774, 11.901], [-1.137, 1.678, 12.507], [-0.376, 7.806, 12.506], [1.52, 4.144, 12.641], [-3.036, 4.678, 13.211], [-3.047, 7.829, 15.414], [1.512, 7.918, 15.527], [-0.714, 3.125, 15.876], [-0.819, 9.252, 15.882], [3.771, 6.157, 17.23], [-0.745, 6.153, 17.233], [1.512, 2.932, 18.609], [1.508, 9.077, 18.65], [1.501, 6.007, 20.063], [-3.042, 6.016, 20.061], [-0.769, 7.405, 20.601], [-0.766, 1.314, 20.569], [-0.77, 10.499, 22.038], [-0.766, 4.396, 22.116], [-3.101, 7.282, 23.33], [1.573, 7.28, 23.331]]}, "structure_relaxed_in_r2scan": {"lattice_angstrom": [[4.557, 6.128, 0.0], [-4.557, 6.128, 0.0], [-2.268, -1.493, 40.552]], "species": ["Ge", "Ge", "Ge", "Ge", "Ba", "O", "Ba", "Ba", "Ba", "O", "O", "O", "O", "O", "Ga", "Ga", "O", "O", "O", "Ga", "Ga", "Ga", "Ga", "O", "O", "O", "O", "O", "O", "Ga", "Ga", "Ga", "O", "O", "O", "Ga", "Ga", "Ga", "O", "O", "O", "O", "O", "O", "Ga", "Ga", "Ga", "O", "O", "O", "Ga", "Ga", "Ga", "O", "O", "O", "O", "O", "O", "Ga", "Ga", "Ga", "O", "O", "O", "Ga", "Ga", "Ga", "O", "O", "O", "O", "O", "O", "Ga", "Ga", "Ga", "O", "O", "O", "Ga", "Ga", "Ga", "O", "O", "O", "O", "O", "O", "Ga", "Ga", "Ga", "O", "O", "O", "Ga", "Ga", "Ga", "O", "O", "O", "O", "O", "O", "Ga", "Ga", "Ga", "O", "O", "O", "Ga", "Ga", "Ga", "O", "O", "O", "O", "O", "O", "Ga", "Ga", "Ga", "O", "O", "O", "Ga", "Ga", "Ga", "O", "O", "O", "O", "O", "O", "Ba", "Ba", "Ba", "Ba", "Ge", "Ge", "Ge", "Ge", "Ba", "Ba", "Ba", "Ba", "Ge", "Ge", "Ge", "Ge", "Ba", "Ba", "Ba", "Ba"], "cartesian_positions_angstrom": [[-0.765, 5.739, -15.762], [3.771, 5.739, -15.758], [-3.054, 7.194, -15.344], [1.503, 7.167, -15.351], [-3.055, 4.135, -13.547], [1.503, 7.456, -13.493], [-0.551, 1.308, -12.742], [-1.0, 7.431, -12.74], [1.506, 4.828, -12.607], [-1.006, 3.791, -12.038], [-0.542, 9.913, -12.035], [-3.05, 6.141, -10.792], [2.959, 6.21, -10.718], [0.054, 6.212, -10.716], [-1.448, 3.448, -10.314], [-0.098, 9.572, -10.312], [1.507, 8.625, -10.117], [0.001, 2.261, -9.979], [-1.548, 8.39, -9.97], [-0.033, 0.306, -9.674], [-1.511, 6.437, -9.671], [1.508, 6.705, -9.619], [1.501, 2.888, -9.189], [-0.036, 10.771, -8.849], [-1.496, 4.644, -8.849], [1.513, 4.64, -8.746], [-3.042, 6.772, -8.156], [3.006, 6.758, -8.14], [0.026, 6.761, -8.137], [-3.042, 4.819, -7.492], [3.018, 4.92, -7.42], [0.015, 4.924, -7.42], [0.081, 2.901, -7.206], [-1.597, 9.032, -7.194], [1.52, 9.062, -7.161], [3.052, 8.091, -6.853], [-0.013, 8.093, -6.85], [-3.036, 7.945, -6.704], [-1.528, 5.182, -6.287], [0.006, 11.311, -6.287], [1.517, 5.237, -6.236], [3.055, 7.659, -5.063], [-0.016, 7.657, -5.062], [-3.038, 7.552, -4.975], [-1.519, 4.751, -4.484], [0.0, 10.878, -4.484], [1.519, 4.751, -4.484], [-1.519, 9.885, -4.196], [0.0, 3.757, -4.196], [1.519, 9.885, -4.196], [-1.519, 7.976, -3.866], [0.0, 1.848, -3.866], [1.519, 7.976, -3.866], [-1.519, 6.085, -3.178], [0.0, 12.213, -3.178], [1.519, 6.085, -3.178], [3.038, 8.141, -2.462], [0.0, 8.141, -2.462], [-3.038, 8.141, -2.462], [3.038, 6.251, -1.775], [0.0, 6.251, -1.775], [-3.038, 6.251, -1.775], [3.038, 4.341, -1.445], [0.0, 4.341, -1.445], [-3.038, 4.341, -1.445], [-1.519, 3.348, -1.156], [0.0, 9.476, -1.156], [1.519, 3.348, -1.156], [-1.519, 6.604, -0.616], [0.0, 0.476, -0.616], [1.519, 6.604, -0.616], [-1.519, 2.88, 0.616], [0.0, 9.008, 0.616], [1.519, 2.88, 0.616], [-1.519, 6.136, 1.156], [0.0, 0.008, 1.156], [1.519, 6.136, 1.156], [3.038, 5.143, 1.445], [0.0, 5.143, 1.445], [-3.038, 5.143, 1.445], [-1.519, 9.361, 1.775], [0.0, 3.233, 1.775], [1.519, 9.361, 1.775], [-1.519, 7.471, 2.462], [0.0, 1.343, 2.462], [1.519, 7.471, 2.462], [-1.519, 3.399, 3.178], [0.0, 9.527, 3.178], [1.519, 3.399, 3.178], [3.038, 7.636, 3.866], [0.0, 7.636, 3.866], [-3.038, 7.636, 3.866], [3.038, 5.727, 4.196], [0.0, 5.727, 4.196], [-3.038, 5.727, 4.196], [-1.519, 4.734, 4.484], [0.0, 10.861, 4.484], [1.519, 4.734, 4.484], [-1.521, 7.978, 5.017], [0.001, 1.85, 5.017], [1.519, 7.989, 5.01], [-1.514, 4.249, 6.243], [-0.006, 10.377, 6.243], [1.519, 4.261, 6.242], [1.519, 7.525, 6.796], [-1.522, 7.518, 6.81], [0.003, 1.39, 6.81], [3.037, 6.517, 7.058], [0.001, 6.517, 7.058], [-3.038, 6.508, 7.083], [-3.038, 4.588, 7.397], [3.025, 4.604, 7.416], [0.013, 4.604, 7.416], [0.034, 2.737, 8.085], [-1.554, 8.865, 8.085], [1.519, 8.851, 8.097], [-1.521, 4.758, 8.8], [0.001, 10.886, 8.801], [1.519, 4.828, 8.825], [1.519, 2.84, 9.532], [-1.512, 2.942, 9.559], [-0.008, 9.07, 9.56], [3.118, 7.147, 9.774], [-0.081, 7.147, 9.774], [-3.039, 7.042, 9.902], [1.518, 6.27, 10.008], [-1.524, 6.03, 10.142], [0.004, 12.158, 10.142], [-1.557, 9.299, 10.72], [0.037, 3.171, 10.72], [1.518, 9.25, 10.781], [1.518, 6.309, 11.847], [-1.331, 5.633, 11.905], [-0.189, 11.763, 11.906], [-1.157, 1.675, 12.524], [-0.366, 7.802, 12.524], [1.517, 4.141, 12.665], [-3.04, 4.728, 13.292], [-3.04, 7.828, 15.409], [1.512, 7.903, 15.492], [-0.688, 3.088, 15.842], [-0.837, 9.213, 15.84], [3.752, 6.15, 17.239], [-0.724, 6.14, 17.246], [1.526, 2.98, 18.598], [1.5, 9.123, 18.607], [1.522, 6.066, 20.042], [-3.051, 6.071, 20.025], [-0.772, 7.433, 20.576], [-0.758, 1.298, 20.564], [-0.767, 10.514, 22.113], [-0.762, 4.421, 22.059], [-3.108, 7.355, 23.294], [1.577, 7.354, 23.289]]}}, {"contact_face": "(110)", "contact_strains_percent": [5.4, -6.3], "area_angstrom2": 55.9, "formula": "Ba16Ga48Ge12O78", "electron_barrier_eV": 1.33, "hole_barrier_eV": 2.86, "interface_energy_J_per_m2": -1.95, "k_mesh": [4, 4, 1], "largest_force_eV_per_angstrom": 0.104, "relaxation_settled": true, "thickest_mixed_layer_angstrom": 0.0, "contact_atoms": 28, "contact_atoms_over_3.6_angstrom_from_the_semiconductors": 20, "structure_from_the_learned_potential": {"lattice_angstrom": [[4.557, 6.128, 0.0], [-4.557, 6.128, 0.0], [0.761, 1.851, 40.62]], "species": ["Ge", "Ge", "Ge", "Ge", "Ba", "Ba", "Ba", "Ba", "O", "O", "O", "O", "O", "O", "Ga", "Ga", "Ga", "O", "O", "O", "Ga", "Ga", "Ga", "O", "O", "O", "O", "O", "O", "Ga", "Ga", "Ga", "O", "O", "O", "Ga", "Ga", "Ga", "O", "O", "O", "O", "O", "O", "Ga", "Ga", "Ga", "O", "O", "O", "Ga", "Ga", "Ga", "O", "O", "O", "O", "O", "O", "Ga", "Ga", "Ga", "O", "O", "O", "Ga", "Ga", "Ga", "O", "O", "O", "O", "O", "O", "Ga", "Ga", "Ga", "O", "O", "O", "Ga", "Ga", "Ga", "O", "O", "O", "O", "O", "O", "Ga", "Ga", "Ga", "O", "O", "O", "Ga", "Ga", "Ga", "O", "O", "O", "O", "O", "O", "Ga", "Ga", "Ga", "O", "O", "O", "Ga", "Ga", "Ga", "O", "O", "O", "O", "O", "O", "Ga", "Ga", "Ga", "O", "O", "O", "Ga", "Ga", "Ga", "O", "O", "O", "O", "O", "O", "Ba", "Ba", "Ba", "Ba", "Ge", "Ge", "Ge", "Ge", "Ba", "Ba", "Ba", "Ba", "Ge", "Ge", "Ge", "Ge", "Ba", "Ba", "Ba", "Ba"], "cartesian_positions_angstrom": [[-0.778, 3.281, -15.865], [-0.745, 9.411, -15.866], [-3.046, 8.07, -15.501], [1.512, 8.004, -15.376], [-3.037, 4.819, -13.196], [1.523, 5.323, -12.661], [-0.394, 1.707, -12.521], [-1.126, 7.836, -12.523], [-0.17, 9.959, -11.884], [-1.35, 3.83, -11.882], [1.517, 3.164, -11.865], [-3.039, 6.348, -10.814], [0.04, 6.292, -10.752], [2.998, 6.292, -10.751], [0.012, 9.553, -10.114], [-1.529, 3.425, -10.113], [1.52, 3.203, -10.009], [1.52, 8.532, -9.917], [-1.442, 8.442, -9.804], [-0.076, 2.314, -9.803], [-0.008, 0.394, -9.567], [-1.512, 6.523, -9.566], [1.518, 6.612, -9.535], [1.518, 4.65, -8.851], [-1.524, 4.717, -8.814], [0.004, 10.845, -8.814], [-3.039, 6.75, -8.118], [3.008, 6.731, -8.105], [0.029, 6.732, -8.104], [3.026, 4.864, -7.406], [0.01, 4.864, -7.406], [-3.039, 4.882, -7.385], [1.519, 9.085, -7.126], [-0.001, 2.947, -7.106], [-1.519, 9.075, -7.106], [0.003, 8.076, -6.809], [3.034, 8.075, -6.81], [-3.039, 8.072, -6.798], [-1.514, 5.228, -6.256], [-0.007, 11.355, -6.256], [1.518, 5.214, -6.257], [3.037, 7.617, -5.033], [0.001, 7.617, -5.033], [-3.038, 7.609, -5.028], [-1.519, 4.751, -4.484], [0.0, 10.878, -4.484], [1.519, 4.751, -4.484], [-1.519, 9.885, -4.196], [0.0, 3.757, -4.196], [1.519, 9.885, -4.196], [-1.519, 7.976, -3.866], [0.0, 1.848, -3.866], [1.519, 7.976, -3.866], [-1.519, 6.085, -3.178], [0.0, 12.213, -3.178], [1.519, 6.085, -3.178], [3.038, 8.141, -2.462], [0.0, 8.141, -2.462], [-3.038, 8.141, -2.462], [3.038, 6.251, -1.775], [0.0, 6.251, -1.775], [-3.038, 6.251, -1.775], [3.038, 4.341, -1.445], [0.0, 4.341, -1.445], [-3.038, 4.341, -1.445], [-1.519, 3.348, -1.156], [0.0, 9.476, -1.156], [1.519, 3.348, -1.156], [-1.519, 6.604, -0.616], [0.0, 0.476, -0.616], [1.519, 6.604, -0.616], [-1.519, 2.88, 0.616], [0.0, 9.008, 0.616], [1.519, 2.88, 0.616], [-1.519, 6.136, 1.156], [0.0, 0.008, 1.156], [1.519, 6.136, 1.156], [3.038, 5.143, 1.445], [0.0, 5.143, 1.445], [-3.038, 5.143, 1.445], [-1.519, 9.361, 1.775], [0.0, 3.233, 1.775], [1.519, 9.361, 1.775], [-1.519, 7.471, 2.462], [0.0, 1.343, 2.462], [1.519, 7.471, 2.462], [-1.519, 3.399, 3.178], [0.0, 9.527, 3.178], [1.519, 3.399, 3.178], [3.038, 7.636, 3.866], [0.0, 7.636, 3.866], [-3.038, 7.636, 3.866], [3.038, 5.727, 4.196], [0.0, 5.727, 4.196], [-3.038, 5.727, 4.196], [-1.519, 4.734, 4.484], [0.0, 10.861, 4.484], [1.519, 4.734, 4.484], [-1.518, 7.996, 5.034], [0.0, 1.878, 5.028], [1.518, 7.996, 5.034], [-1.525, 4.259, 6.257], [0.0, 10.402, 6.258], [1.526, 4.259, 6.257], [0.002, 1.412, 6.797], [1.517, 7.536, 6.809], [-1.513, 7.536, 6.81], [3.04, 6.538, 7.104], [-3.036, 6.538, 7.104], [0.002, 6.528, 7.127], [0.0, 4.603, 7.385], [-3.049, 4.62, 7.407], [3.049, 4.621, 7.407], [-1.489, 8.881, 8.104], [1.489, 8.88, 8.104], [0.0, 2.735, 8.117], [-1.514, 4.767, 8.813], [1.514, 4.768, 8.814], [0.002, 10.964, 8.852], [-0.0, 8.998, 9.536], [-1.526, 2.96, 9.564], [1.527, 2.962, 9.565], [2.961, 7.169, 9.804], [-2.959, 7.17, 9.805], [-0.003, 7.078, 9.926], [0.0, 0.157, 10.01], [1.507, 6.057, 10.117], [-1.51, 6.053, 10.118], [1.481, 9.318, 10.749], [-1.477, 9.322, 10.751], [0.001, 3.137, 10.812], [0.002, 0.201, 11.867], [1.689, 5.652, 11.886], [-1.696, 5.643, 11.887], [-2.638, 7.781, 12.515], [2.65, 7.778, 12.517], [0.017, 10.295, 12.658], [0.002, 4.673, 13.203], [-0.002, 7.62, 15.378], [0.001, 1.432, 15.502], [2.268, 6.215, 15.863], [-2.262, 6.215, 15.863], [2.298, 3.18, 17.24], [-2.294, 3.179, 17.239], [0.004, 0.274, 18.638], [-0.004, 6.401, 18.574], [0.004, 9.44, 20.058], [-0.009, 3.326, 20.06], [2.269, 8.04, 20.561], [-2.274, 8.026, 20.56], [2.276, 4.949, 21.986], [-2.274, 4.95, 22.049], [-0.019, 2.043, 23.379], [0.015, 8.171, 23.38]]}, "structure_relaxed_in_r2scan": {"lattice_angstrom": [[4.557, 6.128, 0.0], [-4.557, 6.128, 0.0], [0.763, 1.688, 40.612]], "species": ["Ge", "Ge", "Ge", "Ge", "Ba", "Ba", "Ba", "Ba", "O", "O", "O", "O", "O", "O", "Ga", "Ga", "Ga", "O", "O", "O", "Ga", "Ga", "Ga", "O", "O", "O", "O", "O", "O", "Ga", "Ga", "Ga", "O", "O", "O", "Ga", "Ga", "Ga", "O", "O", "O", "O", "O", "O", "Ga", "Ga", "Ga", "O", "O", "O", "Ga", "Ga", "Ga", "O", "O", "O", "O", "O", "O", "Ga", "Ga", "Ga", "O", "O", "O", "Ga", "Ga", "Ga", "O", "O", "O", "O", "O", "O", "Ga", "Ga", "Ga", "O", "O", "O", "Ga", "Ga", "Ga", "O", "O", "O", "O", "O", "O", "Ga", "Ga", "Ga", "O", "O", "O", "Ga", "Ga", "Ga", "O", "O", "O", "O", "O", "O", "Ga", "Ga", "Ga", "O", "O", "O", "Ga", "Ga", "Ga", "O", "O", "O", "O", "O", "O", "Ga", "Ga", "Ga", "O", "O", "O", "Ga", "Ga", "Ga", "O", "O", "O", "O", "O", "O", "Ba", "Ba", "Ba", "Ba", "Ge", "Ge", "Ge", "Ge", "Ba", "Ba", "Ba", "Ba", "Ge", "Ge", "Ge", "Ge", "Ba", "Ba", "Ba", "Ba"], "cartesian_positions_angstrom": [[-0.753, 3.272, -15.864], [-0.77, 9.398, -15.864], [-3.038, 8.103, -15.509], [1.513, 8.027, -15.402], [-3.038, 4.798, -13.2], [1.52, 5.312, -12.642], [-0.386, 1.7, -12.532], [-1.133, 7.827, -12.531], [-0.193, 9.968, -11.887], [-1.328, 3.84, -11.887], [1.519, 3.147, -11.855], [-3.038, 6.34, -10.802], [0.04, 6.298, -10.743], [2.998, 6.298, -10.743], [0.006, 9.561, -10.12], [-1.526, 3.433, -10.12], [1.519, 3.192, -10.004], [1.518, 8.543, -9.926], [-1.439, 8.44, -9.806], [-0.08, 2.312, -9.806], [-0.009, 0.395, -9.564], [-1.51, 6.523, -9.564], [1.519, 6.62, -9.533], [1.519, 4.646, -8.848], [-1.521, 4.716, -8.808], [0.002, 10.845, -8.808], [-3.038, 6.753, -8.115], [3.004, 6.736, -8.102], [0.034, 6.736, -8.102], [3.026, 4.871, -7.41], [0.012, 4.871, -7.41], [-3.038, 4.889, -7.389], [1.519, 9.092, -7.119], [0.0, 2.954, -7.098], [-1.519, 9.082, -7.098], [0.004, 8.085, -6.813], [3.034, 8.085, -6.812], [-3.038, 8.08, -6.8], [-1.513, 5.223, -6.254], [-0.006, 11.351, -6.254], [1.519, 5.208, -6.255], [3.037, 7.63, -5.032], [0.002, 7.63, -5.032], [-3.038, 7.62, -5.026], [-1.519, 4.751, -4.484], [0.0, 10.878, -4.484], [1.519, 4.751, -4.484], [-1.519, 9.885, -4.196], [0.0, 3.757, -4.196], [1.519, 9.885, -4.196], [-1.519, 7.976, -3.866], [0.0, 1.848, -3.866], [1.519, 7.976, -3.866], [-1.519, 6.085, -3.178], [0.0, 12.213, -3.178], [1.519, 6.085, -3.178], [3.038, 8.141, -2.462], [0.0, 8.141, -2.462], [-3.038, 8.141, -2.462], [3.038, 6.251, -1.775], [0.0, 6.251, -1.775], [-3.038, 6.251, -1.775], [3.038, 4.341, -1.445], [0.0, 4.341, -1.445], [-3.038, 4.341, -1.445], [-1.519, 3.348, -1.156], [0.0, 9.476, -1.156], [1.519, 3.348, -1.156], [-1.519, 6.604, -0.616], [0.0, 0.476, -0.616], [1.519, 6.604, -0.616], [-1.519, 2.88, 0.616], [0.0, 9.008, 0.616], [1.519, 2.88, 0.616], [-1.519, 6.136, 1.156], [0.0, 0.008, 1.156], [1.519, 6.136, 1.156], [3.038, 5.143, 1.445], [0.0, 5.143, 1.445], [-3.038, 5.143, 1.445], [-1.519, 9.361, 1.775], [0.0, 3.233, 1.775], [1.519, 9.361, 1.775], [-1.519, 7.471, 2.462], [0.0, 1.343, 2.462], [1.519, 7.471, 2.462], [-1.519, 3.399, 3.178], [0.0, 9.527, 3.178], [1.519, 3.399, 3.178], [3.038, 7.636, 3.866], [0.0, 7.636, 3.866], [-3.038, 7.636, 3.866], [3.038, 5.727, 4.196], [0.0, 5.727, 4.196], [-3.038, 5.727, 4.196], [-1.519, 4.734, 4.484], [0.0, 10.861, 4.484], [1.519, 4.734, 4.484], [-1.518, 7.983, 5.032], [0.0, 1.865, 5.026], [1.518, 7.983, 5.032], [-1.525, 4.264, 6.255], [0.0, 10.406, 6.255], [1.526, 4.264, 6.255], [0.0, 1.407, 6.799], [1.516, 7.529, 6.812], [-1.515, 7.53, 6.813], [3.039, 6.533, 7.096], [-3.038, 6.533, 7.096], [0.0, 6.523, 7.12], [0.0, 4.599, 7.39], [-3.05, 4.616, 7.41], [3.05, 4.616, 7.41], [-1.485, 8.879, 8.102], [1.485, 8.879, 8.101], [0.0, 2.734, 8.115], [-1.517, 4.771, 8.808], [1.518, 4.772, 8.808], [0.001, 10.97, 8.848], [0.0, 8.993, 9.532], [-1.527, 2.965, 9.562], [1.529, 2.966, 9.563], [2.957, 7.176, 9.805], [-2.956, 7.176, 9.806], [-0.001, 7.07, 9.931], [0.0, 0.169, 10.002], [1.513, 6.053, 10.124], [-1.513, 6.052, 10.125], [1.48, 9.318, 10.74], [-1.478, 9.32, 10.741], [0.001, 3.148, 10.802], [0.0, 0.219, 11.854], [1.713, 5.65, 11.892], [-1.718, 5.646, 11.892], [-2.656, 7.8, 12.527], [2.659, 7.799, 12.528], [0.008, 10.308, 12.636], [-0.0, 4.715, 13.218], [0.003, 7.652, 15.404], [-0.001, 1.463, 15.514], [2.283, 6.296, 15.876], [-2.282, 6.294, 15.875], [2.303, 3.224, 17.272], [-2.301, 3.222, 17.274], [0.01, 0.216, 18.651], [-0.008, 6.346, 18.57], [0.002, 9.375, 20.063], [-0.003, 3.267, 20.053], [2.278, 8.038, 20.558], [-2.275, 8.017, 20.571], [2.271, 4.936, 21.972], [-2.271, 4.931, 22.06], [-0.023, 1.912, 23.342], [0.023, 8.041, 23.339]]}}], "notes_on_the_results": {"notes": ["in cells 1 and 2 the two interfaces together hold much more O than the semiconductor's formula gives, as the search could add and remove atoms; a real contact with less O to draw on could have another barrier", "at electron barriers under 0.31 eV the Fermi level is inside r²SCAN's own conduction band, whose electrons may hold the barrier up", "a negative interface energy may mean that the two crystals gain by reacting, or may come from where a free chemical potential was put in its range. The barrier is that of the arrangements found, and another search could give a different one", "the search could add or remove atoms at the chemical potentials given, as if from a reservoir, and the interface energy includes what that gained; had the two crystals been their only source, with pure elements left over, the same cells would give −0.06 J/m², or less if those elements reacted in turn", "the valence edge is the highest level on the k-mesh, without spin–orbit coupling, so the gap and the hole barrier may be a little over this method's converged values"]}, "run_times": ["structure search with the learned potential PET-MAD, 3 runs (151 to 154 atoms): 581 to 638 s each on 16 vCPUs (AMD EPYC).", "r²SCAN relaxation, 2 runs (154 atoms): 126 to 147 s each on 16 vCPUs (AMD EPYC).", "r²SCAN single point (154 atoms): 1,416 s on 16 vCPUs (Intel Xeon).", "r²SCAN single point (154 atoms): 388 s on 16 vCPUs (Intel Xeon)."]}